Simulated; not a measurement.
{"formula": "PtAu14Sn", "space_group": "Amm2", "property": "electric field gradients and quadrupole couplings", "method": {"name": "r²SCAN", "program": "dft", "known_error": "In our tests on 74 crystals, 83 quadrupole couplings of various elements lay typically 10% from the measured ones, and within 25% four times in five, though small ones can be far off."}, "notes": ["Spin–orbit coupling is left out, which can move the gradients at and beside Pt, Au and Sn. In our tests it moved some heavy elements' by next to nothing, and Bi's in Bi₂Se₃ by over half."], "caution": "Some of these results are doubtful; see the notes after them.", "structure": {"cell": {"a": 9.726, "b": 5.747, "c": 10.104}, "sites": [["Pt", "2a", 0, 0, 0], ["Au", "2b", 0.5, 0, 0.1641], ["Au", "2b", 0.5, 0, 0.6646], ["Au", "4c", 0.2484, 0, 0.8321], ["Au", "4c", 0.2544, 0, 0.3306], ["Au", "4d", 0, 0.2482, 0.2497], ["Au", "4e", 0.5, 0.2493, 0.9144], ["Au", "8f", 0.2507, 0.249, 0.0813], ["Sn", "2a", 0, 0, 0.4986]], "relaxed_in": "r²SCAN", "starting_structure": "a calculated one from the Alexandria database"}, "values": {"sites": null}, "ground_state": {"method": "r²SCAN", "program": "dft", "energy_above_hull_meV_per_atom": 68, "magnetic_order": "none"}, "notes_on_the_results": {"notes": ["The gradients are for atoms at rest. Vzz is the tensor's principal value of largest size, in 10²¹ V/m², and η its asymmetry. C_Q is the size of eQVzz/h, for ¹⁹⁷Au, which has spin 3/2 and Q = +547 mb (Stone, IAEA, INDC(NDS)-0833, 2021). A site's number counts its element's sites in the structure's order. None is given as a value, since a gradient at Au didn't settle.", "At Au1, Vzz = +1.97 along a and η = 0.16, so ¹⁹⁷Au has C_Q = 26.0 MHz and its NQR line at 13.1 MHz. A coarser mesh of k-points changes it by 20%.", "The gradient at Au2 didn't settle, since its Vzz of about −1.26 changes by 0.38 on a coarser mesh of k-points.", "At Au3, Vzz = −2.71 at 89° to its shortest bond (to Au) and η = 0.39, so ¹⁹⁷Au has C_Q = 35.8 MHz and its NQR line at 18.4 MHz. A coarser mesh of k-points changes it by 19%.", "At Au4, Vzz = +6.40 along its bonds to Au and Sn and η = 0.14, so ¹⁹⁷Au has C_Q = 84.7 MHz and its NQR line at 42.5 MHz. A coarser mesh of k-points changes it by 7%.", "At Au5, Vzz = −13.0 at 39° to its shortest bond (to Au) and η = 0.72, so ¹⁹⁷Au has C_Q = 172 MHz and its NQR line at 93.4 MHz. A coarser mesh of k-points changes it by 6%.", "At Au6, Vzz = +1.89 along a and η = 0.56, so ¹⁹⁷Au has C_Q = 25.0 MHz and its NQR line at 13.2 MHz. A coarser mesh of k-points changes it by 19%.", "At Au7, Vzz = +6.67 at 57° to its shortest bond (to Au) and η = 0.89, so ¹⁹⁷Au has C_Q = 88.2 MHz and its NQR line at 49.5 MHz. A coarser mesh of k-points changes it by 8%.", "By Löwdin's projections, Au4's d orbitals hold 9.76 electrons, and dxy + dx²−y² − (dxz + dyz)/2 − dz² is +0.02, with z along the axis of Vzz; Au5's d orbitals hold 9.73 electrons, and dxy + dx²−y² − (dxz + dyz)/2 − dz² is −0.01, with z along the axis of Vzz; Au7's d orbitals hold 9.76 electrons, and dxy + dx²−y² − (dxz + dyz)/2 − dz² is +0.02, with z along the axis of Vzz. These counts move charge from anions to cations, so they compare only between sites with like neighbours, and to about 0.03 electron. A positive imbalance makes Vzz more positive, but uneven p orbitals, which aren't counted, often outweigh it.", "Vzz at other sites: Pt +10.5, Sn −8.54.", "At another element's site that isn't called unsure, a coarser mesh of k-points may change the gradient by up to a quarter, or by 0.04 × 10²¹ V/m² where it is small."]}, "run_times": {"this_property": ["r²SCAN single point with electric field gradients, 2 runs (16 atoms, 800 eV cutoff): 2.1 min (320 k-points) and 5.2 min (847 k-points) on 16 vCPUs (Intel Xeon).", "r²SCAN single point (16 atoms, 768 k-points): 2.4 min on 16 vCPUs (Intel Xeon).", "Together these used 2.6 vCPU-hours."]}}